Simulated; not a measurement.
{"formula": "C18H6F6N2O4", "space_group": "P2_1/c", "property": "point defect", "of": {"defect": "S on F's site", "site": ["F", "4e", 0.3348, 0.0179, 0.7242]}, "method": {"name": "HSE06 supercell at one k-point, with the atoms held where r²SCAN+rVV10 left them after a search in PBEsol, and corrected for its size", "program": "VASP 6.6.1, with our DFT code for the band gap and the permittivities, and pydefect 0.10.1 for the correction"}, "notes": ["Only the nearest neighbours are listed, so longer bonds may be left out.", "The remaining notes are on the crystal's structure and ground state.", "In a crystal of molecules, the gap in r²SCAN+rVV10 was typically 35 to 45% narrower than by G₀W₀ in our tests."], "caution": "Some of these results are doubtful; see the notes after them.", "structure": {"cell": {"a": 10.365, "b": 4.792, "c": 17.428, "beta": 121.24}, "sites": [["C", "4e", 0.0127, 0.2657, 0.424], ["C", "4e", 0.0526, 0.0513, 0.4866], ["C", "4e", 0.069, 0.5803, 0.3338], ["C", "4e", 0.1128, 0.1434, 0.8987], ["C", "4e", 0.1974, 0.5666, 0.0228], ["C", "4e", 0.256, 0.2344, 0.4349], ["C", "4e", 0.2976, 0.0211, 0.498], ["C", "4e", 0.3082, -0.0113, 0.8496], ["C", "4e", 0.3981, 0.5942, 0.3067], ["H", "4e", 0.0963, 0.6328, 0.6074], ["H", "4e", 0.2331, 0.7328, 0.0715], ["H", "4e", 0.4079, 0.5756, 0.0268], ["O", "4e", 0.0476, 0.2072, 0.2032], ["O", "4e", 0.1799, 0.6586, 0.3147], ["N", "4e", 0.3535, 0.1842, 0.9071], ["F", "4e", 0.3348, 0.0179, 0.7242], ["F", "4e", 0.4004, 0.629, 0.7978], ["F", "4e", 0.4601, 0.4977, 0.6452]], "relaxed_in": "r²SCAN+rVV10", "starting_structure": "a measured one from the Crystallography Open Database"}, "values": {"host_band_gap_eV": 3.39, "stable_charges": [0, -1], "transition_levels": [{"charges": "0/-1", "above_valence_band_eV": 1.96, "below_conduction_band_eV": 1.44}]}, "ground_state": {"method": "r²SCAN+rVV10", "program": "our DFT code", "energy_above_hull_meV_per_atom": 259, "magnetic_order": "none"}, "notes_on_the_results": {"notes": ["Charges from +1 to −1 were calculated, in a supercell of 144 atoms whose images lie 9.6 Å apart. There, at one mean-value k-point, away from Γ, VASP relaxed eleven defect structures with PBEsol, and then, with r²SCAN+rVV10, the best at each charge that the defect held. A relaxation stops, often at its first step in the second functional, once it is predicted to gain under 4 meV more in the first or 8 meV in the second, and that gain is counted. One that runs out of steps may have up to 50 meV left. The size correction (after Kumagai and Oba) uses a static permittivity of 3.0 to 4.2 by axis. Of three sites it is on the one that is lowest at a charge of −1, by 0.17 and 0.19 eV in PBEsol. Its other charges were started only there, and on another site its levels may differ.", "VASP then ran HSE06 on two of the defect's structures and on the perfect cell, with the atoms held. Those are the states that were stable in r²SCAN or might become so, and the hybrid hasn't tested any other charge. The valence-band top is the perfect cell's highest level, moved by r²SCAN's step from its k-point to the true top, and the gap of 3.4 eV is HSE06's by our DFT code.", "As the Fermi level rises through the gap, the defect's charge goes from 0 to −1. (0/−1) lies 1.96 eV above the valence-band top and 1.44 eV below the conduction-band bottom. No positive state was found to be stable in the gap.", "Counting from the valence-band top, the study from r²SCAN+rVV10's energies, in the same gap, has (0/−1) at 1.83 eV.", "At a charge of −1, it has 1 C at 1.71 Å, where F had 1 C at 1.34 Å, and lies 0.3 Å off the site. At a charge of 0, with one unpaired electron and 74% of the atoms' spin on one S, it has 1 C at 1.77 Å, where F had 1 C at 1.34 Å, and lies 0.3 Å off the site.", "HSE06 often makes so wide a gap too narrow, by a few tenths of an eV or, in the widest, by over 2 eV, so levels may lie further from one edge or both than is given, and one just inside the true gap may be missed.", "The remaining notes are on the crystal's structure and ground state.", "Its volume ends 8% smaller than in the measured structure from which it began. The calculation leaves out thermal and zero-point expansion."], "on_the_method": {"known_error": "Only two deep acceptors' levels were checked, which were 0.06 and 0.13 eV deeper than measured."}}, "run_times": {"this_property": ["Our DFT code, r²SCAN single point, 2 runs (72 atoms): 10 s (16 k-points) and 55 s (48 k-points) on 16 vCPUs.", "Our DFT code, r²SCAN single point with band energies, 4 runs (72 atoms): from 10 s (30 k-points, bands at 4 k-points) to 24 s (16 k-points, bands at 42 k-points) on 16 vCPUs (AMD EPYC), summing to 59 s.", "Our DFT code, HSE06 single point with band energies (72 atoms, 18 k-points, bands at 3 k-points): 6.7 min on 32 vCPUs (Intel Xeon).", "Our DFT code, r²SCAN DFPT Γ-point phonons, permittivity and Born charges with their ground state (72 atoms, 24 k-points, further k-points of its own for the field's response): 10 min on 16 vCPUs (Intel Xeon).", "pydefect, finite-size charge corrections, 11 runs: 2 to 3 s each on 4 vCPUs (Intel Xeon), summing to 24 s.", "Its runs, timed or not, include those on the perfect crystal, and the semilocal search for the defect's structures."]}}